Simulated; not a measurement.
{"formula": "CoThBr", "space_group": "P-3m1", "property": "magnetic ground state among collinear orders", "method": {"name": "r²SCAN+rVV10", "program": "dft", "known_error": "On oxides and halides that come out as metals without a U in our tests, it told rightly whether a magnet has a net moment or is an antiferromagnet in 25 of 44, and gave moments to 32 of 38 that have no magnetic order. Its competing phases and elements may have used any of our builds. Put on one zero, their energies agreed within 0.13 meV per atom in nine of ten, but about one magnetic run in fifty ended in another state."}, "notes": ["The moments are spins alone, and a site's is that within a sphere whose radius is about 0.4 of its atom's shortest bond.", "Plain r²SCAN's moments in the antiferromagnetic metals that we tested were about right where the measured ones are large, but 1 to 2 μB too high where those are about 2 μB or less. Plain r²SCAN also gives moments, small or large, to many metals that have no magnetic order.", "Without a U, r²SCAN+rVV10 can turn an insulating oxide or halide with moments into a metal."], "caution": "Some of these results are doubtful; see the notes after them.", "values": {"magnetic_order": "antiferromagnetic", "kind_of_order_is_decided_in_this_method": true, "net_moment_μB_per_formula_unit": 0.0, "site_moments_μB": {"Co": [0.48, -0.48]}, "with_spin_orbit": {"sizes_of_spin_moments_μB": {"Co": 0.5}}, "without_it_on_the_same_k_points": {"sizes_of_spin_moments_μB": {"Co": 0.52}}, "list_of_orders": [{"order": "the ground state's order (spins opposed in 1/3 of the Co–Co pairs at 2.30 Å and all at 11.12 Å)", "energy_meV_per_magnetic_atom": -6.8}, {"order": "spins opposed in 1/3 of the Co–Co pairs at 2.30 Å and none at 11.12 Å (0.7 μB on Co)", "energy_meV_per_magnetic_atom": -6.8}, {"order": "spins opposed in 1/3 of the Co–Co pairs at 2.30 Å and half at 11.12 Å (0.8 μB on Co)", "energy_meV_per_magnetic_atom": -1.9}, {"order": "spins opposed in none of the Co–Co pairs at 2.30 Å and all at 11.12 Å (1.4 μB on Co)", "energy_meV_per_magnetic_atom": 0.0}, {"order": "parallel spins (1.4 μB on Co)", "energy_meV_per_magnetic_atom": 0}, {"order": "spins opposed in all of the Co–Co pairs at 2.30 Å and all at 11.12 Å (0.2 μB on Co)", "energy_meV_per_magnetic_atom": 4.7}]}, "structure": {"cell": {"a": 3.927, "c": 11.16}, "sites": [["Co", "2d", "1/3", "2/3", 0.0034], ["Th", "2c", 0, 0, 0.17], ["Br", "2d", "1/3", "2/3", 0.361]], "relaxed_in": "r²SCAN+rVV10", "starting_structure": "a calculated one from the Alexandria database"}, "ground_state": {"method": "r²SCAN+rVV10", "program": "dft", "energy_above_hull_meV_per_atom": 0}, "notes_on_the_results": {"notes": ["The values with spin–orbit coupling rest on a further run, with no atom moved and the spins started along c. All the others leave it out. A first run with the coupling lost most or all of the spin moments, or their order, so the values with it are from a repeat, which started from larger moments and ended lower in energy.", "By their coarse meshes of k-points, the list's energies can be several meV off.", "Spins are opposed in 1/3 of the Co–Co pairs at 2.27 Å. The spins form (011) layers 1.1 to 2.1 Å apart, two up and two down. DFT often gives a metal weak moments that the real one lacks, so this one's may not be real.", "This is the lowest state found from 20 collinear starts. The list's distances and energies, per Co, are from rougher runs with fewer k-points, on the structure relaxed from parallel spins. With the two compared states relaxed and with the full k-points, this state lies 29 meV per Co below parallel spins. The list leaves out further states, from +5.5 up.", "In its magnetic order, a distortion strains the crystal by up to 0.6% and shifts atoms by up to 0.04 Å, which is averaged out in the structure that is given.", "Spin–orbit coupling takes the ground state's density of states at the Fermi level from 0.20 to 0.15 per eV per atom."]}}